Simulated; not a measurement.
{"formula": "GaCrTaO6", "space_group": "P4_2nm", "property": "phonon spectrum", "method": {"name": "harmonic phonons by finite displacements in r²SCAN+U", "program": "Our DFT code for the forces and phonopy 4.13 for the interpolation, with our own scripts for the force constants and sums", "known_error": "In our tests of r²SCAN, 11 of 136 crystals with a measured structure had an imaginary mode, and in 7 crystals whose lowest mode was at 20i to 73i cm⁻¹, VASP's lay within 9 cm⁻¹ of it."}, "notes": ["The force constants are from frozen waves at 6 distinct wavevectors, on a superlattice that is at least 9 Å across.", "The LO–TO splitting is from Born charges and ε∞ found by perturbation theory in our DFT code with PBEsol+U, on the crystal as relaxed in PBEsol+U, with a U of 2.8 eV on Cr, so the longitudinal modes and the highest frequency are less sure than the rest.", "The zone's boundary is listed only where a wave doubles the cell.", "The dispersion's lines are in the reciprocal axes of the conventional cell, and run from Γ up to the wave that doubles the primitive cell. A point with * is interpolated, which is least sure for the lowest branches, and can make a real mode imaginary. At ζ = 0 the longitudinal modes have their shift for that direction. On a superlattice under 10 Å across, a low mode with * can be off by half or more, as one was in our test of HfVGe.", "A negative frequency is an imaginary one.", "The values leave out spin–orbit coupling.", "The remaining notes are on the crystal's structure and ground state.", "r²SCAN+U can choose the wrong magnetic order, or give one to a crystal that really has none."], "caution": "Some of these results are doubtful; see the notes after them.", "structure": {"cell": {"a": 4.56, "c": 8.979}, "sites": [["Ga", "2a", 0, 0, 0], ["Cr", "2a", 0, 0, 0.3315], ["Ta", "2a", 0, 0, 0.6624], ["O", "4c", 0.1937, 0.1937, 0.1705], ["O", "4c", 0.1968, 0.1968, 0.4971], ["O", "4c", 0.2061, 0.2061, 0.8316]], "relaxed_in": "r²SCAN+U (U = 1 eV on Cr)", "starting_structure": "a calculated one from the Alexandria database"}, "values": {"has_imaginary_modes": true, "most_imaginary_frequency_cm-1": -168, "most_imaginary_at": "Γ", "highest_frequency_cm-1": 846, "optical_frequencies_at_gamma_cm-1": [-168, -168, 74, 74, 139, 146, 146, 149, 221, 221, 228, 228, 230, 235, 238, 265, 299, 308, 308, 317, 317, 329, 333, 333, 351, 351, 383, 404, 408, 424, 424, 433, 433, 446, 462, 484, 484, 497, 512, 512, 527, 551, 612, 632, 632, 637, 672, 695, 720, 821, 846], "frequencies_at_zone_boundary_cm-1": {"Z": [-153, -153, 65, 65, 77, 77, 134, 134, 150, 150, 180, 180, 196, 196, 209, 209, 232, 232, 305, 305, 315, 315, 330, 330, 335, 335, 341, 341, 348, 348, 414, 414, 434, 434, 464, 464, 482, 482, 486, 486, 498, 498, 536, 536, 623, 623, 633, 633, 658, 658, 731, 731, 836, 836], "A": [-27, -27, 66, 66, 126, 126, 140, 161, 186, 186, 209, 209, 219, 223, 244, 244, 267, 267, 291, 302, 319, 321, 330, 330, 330, 338, 341, 349, 360, 360, 403, 403, 413, 437, 437, 441, 450, 470, 482, 482, 492, 494, 494, 497, 536, 536, 639, 639, 680, 703, 754, 757, 819, 836], "M": [-7, -7, 59, 59, 113, 113, 153, 153, 168, 168, 193, 193, 233, 233, 255, 255, 271, 271, 296, 296, 320, 320, 335, 335, 336, 336, 339, 339, 369, 369, 398, 398, 418, 418, 441, 441, 457, 457, 482, 482, 488, 488, 501, 501, 539, 539, 639, 639, 691, 691, 755, 755, 828, 828], "X": [68, 68, 111, 111, 137, 137, 163, 163, 176, 176, 192, 192, 243, 243, 256, 256, 267, 267, 293, 293, 298, 298, 328, 328, 333, 333, 336, 336, 361, 361, 411, 411, 422, 422, 435, 435, 464, 464, 494, 494, 520, 520, 555, 555, 589, 589, 655, 655, 685, 685, 739, 739, 824, 824], "R": [78, 78, 112, 112, 137, 137, 168, 168, 172, 172, 209, 209, 222, 222, 243, 243, 265, 265, 279, 279, 300, 300, 306, 306, 329, 329, 351, 351, 383, 383, 408, 408, 422, 422, 432, 432, 477, 477, 499, 499, 522, 522, 547, 547, 592, 592, 650, 650, 685, 685, 743, 743, 821, 821]}, "dispersion_cm-1": {"(ζ, 0, 0)": {"ζ = 0": [-168, 0, 0, 0, 65, 74, 76, 139, 146, 149, 195, 221, 224, 228, 230, 235, 238, 265, 267, 299, 308, 308, 317, 329, 333, 333, 351, 351, 383, 402, 404, 408, 424, 425, 433, 442, 446, 462, 484, 486, 497, 512, 527, 551, 611, 612, 632, 637, 672, 695, 715, 720, 821, 846], "ζ = 1/4*": [24, 46, 89, 100, 106, 115, 124, 128, 169, 176, 179, 213, 213, 232, 238, 250, 258, 284, 290, 291, 304, 313, 317, 321, 328, 331, 337, 345, 366, 378, 400, 419, 422, 428, 436, 446, 453, 455, 487, 491, 508, 520, 525, 556, 605, 607, 632, 649, 687, 688, 715, 740, 817, 840], "ζ = 1/2": [68, 68, 111, 111, 137, 137, 163, 163, 176, 176, 192, 192, 243, 243, 256, 256, 267, 267, 293, 293, 298, 298, 328, 328, 333, 333, 336, 336, 361, 361, 411, 411, 422, 422, 435, 435, 464, 464, 494, 494, 520, 520, 555, 555, 589, 589, 655, 655, 685, 685, 739, 739, 824, 824]}, "(ζ, ζ, 0)": {"ζ = 0": [-168, 0, 0, 0, 65, 74, 76, 139, 146, 149, 195, 221, 224, 228, 230, 235, 238, 265, 267, 299, 308, 308, 317, 329, 333, 333, 351, 351, 383, 402, 404, 408, 424, 425, 433, 442, 446, 462, 484, 486, 497, 512, 527, 551, 611, 612, 632, 637, 672, 695, 715, 720, 821, 846], "ζ = 1/4*": [-5, 70, 83, 98, 113, 126, 135, 159, 160, 173, 199, 201, 216, 231, 238, 253, 264, 268, 293, 296, 308, 311, 324, 327, 330, 336, 342, 348, 368, 383, 393, 399, 417, 421, 441, 444, 459, 462, 478, 494, 497, 523, 528, 543, 563, 601, 635, 637, 684, 699, 723, 766, 813, 842], "ζ = 1/2": [-7, -7, 59, 59, 113, 113, 153, 153, 168, 168, 193, 193, 233, 233, 255, 255, 271, 271, 296, 296, 320, 320, 335, 335, 336, 336, 339, 339, 369, 369, 398, 398, 418, 418, 441, 441, 457, 457, 482, 482, 488, 488, 501, 501, 539, 539, 639, 639, 691, 691, 755, 755, 828, 828]}, "(0, 0, ζ)": {"ζ = 0": [-168, -168, 0, 0, 0, 74, 74, 139, 146, 146, 149, 221, 221, 228, 228, 235, 238, 248, 265, 308, 308, 317, 317, 329, 333, 333, 347, 351, 351, 383, 404, 424, 424, 433, 433, 446, 462, 484, 484, 497, 512, 512, 527, 550, 612, 622, 632, 632, 637, 672, 720, 729, 823, 846], "ζ = 1/4*": [-160, -160, 46, 46, 70, 70, 73, 149, 150, 150, 157, 208, 208, 211, 215, 231, 231, 235, 293, 306, 306, 320, 320, 332, 332, 338, 345, 345, 349, 363, 417, 417, 418, 443, 450, 450, 468, 485, 485, 493, 506, 506, 529, 545, 616, 628, 633, 633, 641, 669, 725, 730, 827, 844], "ζ = 1/2": [-153, -153, 65, 65, 77, 77, 134, 134, 150, 150, 180, 180, 196, 196, 209, 209, 232, 232, 305, 305, 315, 315, 330, 330, 335, 335, 341, 341, 348, 348, 414, 414, 434, 434, 464, 464, 482, 482, 486, 486, 498, 498, 536, 536, 623, 623, 633, 633, 658, 658, 731, 731, 836, 836]}}, "density_of_states": {"bin_width_cm-1": 50, "percent_of_modes": [1, 5, 6, 8, 8, 8, 14, 5, 9, 8, 7, 3, 4, 4, 3, 1, 4], "percent_imaginary": 0.7}, "mean_frequency_cm-1": null, "zero_point_energy_meV_per_atom": null, "vibrational_entropy_J_per_K_mol_atoms": null, "isochoric_heat_capacity_J_per_K_mol_atoms": null}, "ground_state": {"method": "r²SCAN+U", "program": "our DFT code", "energy_above_hull_meV_per_atom": 58, "magnetic_order": "ferromagnetic", "kind_of_order_is_decided_in_this_method": false}, "notes_on_the_results": {"notes": ["There are imaginary modes at 4 of the 6 wavevectors that were calculated. The lowest calculated mode is 168i cm⁻¹ at Γ. It has 72% of its kinetic energy on O and 22% on Ta. O moves furthest. So the crystal would distort at 0 K, unless zero-point motion prevents it. Heat can make such a structure stable, which harmonic phonons can't show.", "The optical frequencies at Γ are without the shift of the longitudinal modes, which takes none above the highest.", "The sums over the modes don't count as values, since they need every mode to be real. With every imaginary mode, which is 0.7% of all, taken as a real one of the same size, the sums over the zone give a mean frequency of 379 cm⁻¹, a zero-point energy of 70.5 meV per atom, and at 298 K an entropy of 17.9 and a heat capacity of 18.6 J/(K·mol of atoms). The lowest gap in the spectrum runs from 766 to 812 cm⁻¹.", "The forces are those of its calculated ferromagnetic order at 0 K.", "The remaining notes are on the crystal's structure and ground state.", "The magnetic order is undecided, since the lowest states are too close to rank with confidence.", "The gap depends on the order: in r²SCAN+U and on the same k-points, another state, with opposed spins and no net moment, has a gap that is 0.32 eV wider.", "In our tests on oxides of tetravalent or pentavalent Cr, so narrow a gap in r²SCAN with a U was typically a quarter of HSE06's. So it may be several times too narrow, though the only one that we could set against measurement was too wide."]}, "run_times": {"this_property": ["Our DFT code, r²SCAN+U single point, 74 runs (spin-polarised): from 29 s (18 atoms, 512 k-points) to 5.5 min (36 atoms, 256 k-points) on 16 vCPUs (AMD EPYC), summing to 4.4 h.", "Our DFT code, PBEsol+U single point, 10 runs (18 atoms, spin-polarised): from 12 s (75 k-points) to 33 s (192 k-points) on 4 vCPUs (AMD EPYC), summing to 3.4 min.", "Our DFT code, PBEsol+U search for the lowest filling of the orbitals, 2 runs (18 atoms, 18 k-points, spin-polarised, light settings): 11 to 32 s each on 4 vCPUs (AMD EPYC).", "Our DFT code, PBEsol+U relaxation (18 atoms, 100 k-points, spin-polarised, 5 steps): 16 s on 16 vCPUs (AMD EPYC).", "Our DFT code, PBEsol+U single point with band energies (18 atoms, 192 k-points, bands at 74 k-points, spin-polarised): 18 s on 16 vCPUs (AMD EPYC).", "Our DFT code, PBEsol+U single point with band energies, 2 runs (18 atoms, 192 k-points, bands at 6 k-points, spin-polarised): 37 to 39 s each on 4 vCPUs (AMD EPYC).", "Our DFT code, PBEsol+U DFPT permittivity and Born charges with their ground state (18 atoms, 192 k-points, further k-points of its own for the field's response, spin-polarised): 85 s on 16 vCPUs (AMD EPYC).", "phonopy, phonon spectrum and thermal properties from given force constants (18 atoms): 5 s on 4 vCPUs (Intel Xeon).", "phonopy, phonon density of states from given force constants (18 atoms): 2 s on 4 vCPUs (Intel Xeon).", "phonopy, phonon dispersion from given force constants (18 atoms): 2 s on 4 vCPUs (Intel Xeon).", "Together these used 71 vCPU-hours."]}}